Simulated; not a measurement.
{"formula": "NbVCo2Sn2", "space_group": "Pm", "property": "magnetic ground state among collinear orders", "method": {"name": "r²SCAN", "program": "dft", "known_error": "On insulators without a U in our tests, it told rightly whether a magnet has a net moment or is an antiferromagnet in 124 of 135, missed measured ordered moments by 0.4 μB on average, and gave an order to 9 of 22 that really have none. Its competing phases and elements may have used any of our builds. Put on one zero, their energies agreed within 0.13 meV per atom in nine of ten, but about one magnetic run in fifty ended in another state."}, "notes": ["The values leave out spin–orbit coupling.", "r²SCAN puts the magnetic metals Cr, Fe and Co too low in energy beside many of their compounds, so one that has been made can seem unstable, most of all where that element is among its competing phases.", "In an intermetallic compound, boride, carbide or silicide of a transition metal, the gap in r²SCAN can be too wide as well as too narrow."], "structure": {"cell": {"a": 8.271, "b": 4.14, "c": 12.409, "beta": 109.46}, "sites": [["Nb", "1a", 0, 0, 0], ["Nb", "1a", 0.2497, 0, 0.4989], ["Nb", "1a", 0.5015, 0, 0.0016], ["Nb", "1b", 0.1246, 0.5, 0.7487], ["V", "1a", 0.7507, 0, 0.5007], ["V", "1b", 0.376, 0.5, 0.2518], ["V", "1b", 0.6264, 0.5, 0.7509], ["V", "1b", 0.8758, 0.5, 0.2502], ["Co", "1a", 0.0577, 0, 0.6221], ["Co", "1a", 0.3161, 0, 0.1291], ["Co", "1a", 0.5656, 0, 0.6245], ["Co", "1a", 0.814, 0, 0.1296], ["Co", "1b", 0.1879, 0.5, 0.3724], ["Co", "1b", 0.441, 0.5, 0.8738], ["Co", "1b", 0.686, 0.5, 0.375], ["Co", "1b", 0.9334, 0.5, 0.8737], ["Sn", "1a", 0.1256, 0, 0.25], ["Sn", "1a", 0.3802, 0, 0.7489], ["Sn", "1a", 0.6275, 0, 0.2549], ["Sn", "1a", 0.8694, 0, 0.7475], ["Sn", "1b", 0.252, 0.5, 0.0032], ["Sn", "1b", 0.5055, 0.5, 0.5006], ["Sn", "1b", 0.7515, 0.5, 0.0026], ["Sn", "1b", 0.9931, 0.5, 0.4954]], "relaxed_in": "r²SCAN", "starting_structure": "a calculated one from the Open Quantum Materials Database"}, "values": {"magnetic_order": "none", "kind_of_order_is_decided_in_this_method": true, "net_moment_μB_per_formula_unit": 0.0}, "ground_state": {"method": "r²SCAN", "program": "dft", "energy_above_hull_meV_per_atom": 17}, "notes_on_the_results": {"notes": ["No moments survive from a start with parallel spins."]}}